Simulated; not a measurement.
{"series": "Ions by the loss of Br from MBrI, in the gas", "what_changes": "the central atom, M", "about": "These values are gathered from the members' own records, and the series may have further members that aren't given here. A pair of members is compared in the methods that have both. The methods disagree on it if two put it in opposite orders, each by more than any stated margin, and it's otherwise too close to tell if one is within that margin. Signs are counted likewise. A percentage is null where the mean size is within the margin. Agreement between methods doesn't show that they're right.", "quantities": [{"quantity": "the threshold at 0 K of dissociative attachment, with the electron on what is lost, in eV", "methods_and_checks": ["A threshold is the least energy that an electron has to bring for the parts at rest, with no barrier or resonance calculated, and a negative one means that the step gives out energy. Single points in PySCF, in a triple-zeta basis with diffuse functions (quadruple zeta for CCSD(T)), on ωB97X-D3(BJ) structures, with a shared spin–orbit shift and, unless the value is vertical, zero-point energy. A member may never have been made. Each ion has the lowest form that any start reached. Other isomers weren't searched for, and may lie lower. Thresholds of attachment aren't checked against measurements."], "members": [{"member": "e⁻ + ZnBrI → ZnI + Br⁻", "ωB97M-V": 0.5, "PBE0-D3(BJ)": 0.48, "r²SCAN-D4": 0.47, "B2GP-PLYP-D3(BJ)": 0.5, "CCSD(T)": 0.6}, {"member": "e⁻ + BBrI → BI + Br⁻", "ωB97M-V": -0.42, "PBE0-D3(BJ)": -0.02, "r²SCAN-D4": 0.04, "B2GP-PLYP-D3(BJ)": -0.2, "CCSD(T)": -0.48}, {"member": "e⁻ + AlBrI → AlI + Br⁻", "ωB97M-V": -1.02, "PBE0-D3(BJ)": -0.7, "r²SCAN-D4": -0.56, "B2GP-PLYP-D3(BJ)": -0.81, "CCSD(T)": -0.9}, {"member": "e⁻ + GaBrI → GaI + Br⁻", "ωB97M-V": -1.68, "PBE0-D3(BJ)": -1.49, "r²SCAN-D4": -1.42, "B2GP-PLYP-D3(BJ)": -1.56, "CCSD(T)": -1.67}, {"member": "e⁻ + InBrI → InI + Br⁻", "ωB97M-V": -1.74, "PBE0-D3(BJ)": -1.62, "r²SCAN-D4": -1.56, "B2GP-PLYP-D3(BJ)": -1.74, "CCSD(T)": -1.79}, {"member": "e⁻ + CBrI → CI + Br⁻", "ωB97M-V": -0.55, "PBE0-D3(BJ)": -0.48, "r²SCAN-D4": -0.53, "B2GP-PLYP-D3(BJ)": -0.55, "CCSD(T)": -0.6}, {"member": "e⁻ + SiBrI → SiI + Br⁻", "ωB97M-V": 0.39, "PBE0-D3(BJ)": 0.35, "r²SCAN-D4": 0.31, "B2GP-PLYP-D3(BJ)": 0.34, "CCSD(T)": 0.27}, {"member": "e⁻ + GeBrI → GeI + Br⁻", "ωB97M-V": 0.04, "PBE0-D3(BJ)": 0.13, "r²SCAN-D4": 0.11, "B2GP-PLYP-D3(BJ)": 0.13, "CCSD(T)": 0.03}, {"member": "e⁻ + SnBrI → SnI + Br⁻", "ωB97M-V": -0.05, "PBE0-D3(BJ)": 0.04, "r²SCAN-D4": 0.02, "B2GP-PLYP-D3(BJ)": 0.07, "CCSD(T)": -0.03}], "agreement": {"margin": 0.05, "all methods": {"on_each_member's_sign": {"agree": 6, "disagree": 0, "too_close_to_tell": 3}, "on_each_pair's_order": {"agree": 34, "disagree": 0, "too_close_to_tell": 2}}, "PBE0-D3(BJ) against ωB97M-V": {"on_each_member's_sign": {"agree": 6, "disagree": 0, "too_close_to_tell": 3}, "on_each_pair's_order": {"agree": 36, "disagree": 0}, "mean_difference": 0.136, "mean_absolute_difference_as_percent_of_the_mean_size": 21.0, "mean_absolute_difference_in_changes_between_members_as_percent_of_their_mean_size": 17.1}, "r²SCAN-D4 against ωB97M-V": {"on_each_member's_sign": {"agree": 6, "disagree": 0, "too_close_to_tell": 3}, "on_each_pair's_order": {"agree": 34, "disagree": 0, "too_close_to_tell": 2}, "mean_difference": 0.157, "mean_absolute_difference_as_percent_of_the_mean_size": 25.5, "mean_absolute_difference_in_changes_between_members_as_percent_of_their_mean_size": 23.7}, "B2GP-PLYP-D3(BJ) against ωB97M-V": {"on_each_member's_sign": {"agree": 7, "disagree": 0, "too_close_to_tell": 2}, "on_each_pair's_order": {"agree": 36, "disagree": 0}, "mean_difference": 0.0789, "mean_absolute_difference_as_percent_of_the_mean_size": 12.7, "mean_absolute_difference_in_changes_between_members_as_percent_of_their_mean_size": 11.6}, "CCSD(T) against ωB97M-V": {"on_each_member's_sign": {"agree": 7, "disagree": 0, "too_close_to_tell": 2}, "on_each_pair's_order": {"agree": 36, "disagree": 0}, "mean_difference": -0.00444, "mean_absolute_difference_as_percent_of_the_mean_size": 8.5, "mean_absolute_difference_in_changes_between_members_as_percent_of_their_mean_size": 9.2}}}, {"quantity": "the threshold at 0 K of dissociative ionisation, in eV", "methods_and_checks": ["A threshold is the least energy that an electron has to bring for the parts at rest, with no barrier or resonance calculated, and a negative one means that the step gives out energy. Single points in PySCF, in a triple-zeta basis with diffuse functions (quadruple zeta for CCSD(T)), on ωB97X-D3(BJ) structures, with a shared spin–orbit shift and, unless the value is vertical, zero-point energy. A member may never have been made. Each ion has the lowest form that any start reached. Other isomers weren't searched for, and may lie lower. The check that follows covers only the members that are marked as within it. On 16 measured thresholds of dissociative ionisation (of halomethanes, three hydrides and three carbonyls), ωB97M-V is off by a mean of 0.25 eV (2.1%), which passes the limit of 3% that was set beforehand, as do its trends."], "members": [{"member": "e⁻ + ZnBrI → ZnI⁺ + Br + 2 e⁻", "ωB97M-V": 12.02, "PBE0-D3(BJ)": 12.09, "r²SCAN-D4": 12.29, "B2GP-PLYP-D3(BJ)": 12.01, "CCSD(T)": 12.11}, {"member": "e⁻ + BBrI → BI⁺ + Br + 2 e⁻", "ωB97M-V": 12.09, "PBE0-D3(BJ)": 12.29, "r²SCAN-D4": 12.27, "B2GP-PLYP-D3(BJ)": 12.07, "CCSD(T)": 12.04}, {"member": "e⁻ + AlBrI → AlI⁺ + Br + 2 e⁻", "ωB97M-V": 10.98, "PBE0-D3(BJ)": 11.19, "r²SCAN-D4": 11.27, "B2GP-PLYP-D3(BJ)": 11.04, "CCSD(T)": 11.09}, {"member": "e⁻ + GaBrI → GaI⁺ + Br + 2 e⁻", "ωB97M-V": 10.63, "PBE0-D3(BJ)": 10.8, "r²SCAN-D4": 10.96, "B2GP-PLYP-D3(BJ)": 10.69, "CCSD(T)": 10.69}, {"member": "e⁻ + InBrI → InI⁺ + Br + 2 e⁻", "ωB97M-V": 10.25, "PBE0-D3(BJ)": 10.35, "r²SCAN-D4": 10.48, "B2GP-PLYP-D3(BJ)": 10.24, "CCSD(T)": 10.24}, {"member": "e⁻ + CBrI → CI⁺ + Br + 2 e⁻", "note": "It's within the check.", "ωB97M-V": 11.23, "PBE0-D3(BJ)": 11.51, "r²SCAN-D4": 11.52, "B2GP-PLYP-D3(BJ)": 11.15, "CCSD(T)": 11.05}, {"member": "e⁻ + SiBrI → SiI⁺ + Br + 2 e⁻", "ωB97M-V": 10.7, "PBE0-D3(BJ)": 10.94, "r²SCAN-D4": 10.99, "B2GP-PLYP-D3(BJ)": 10.73, "CCSD(T)": 10.71}, {"member": "e⁻ + GeBrI → GeI⁺ + Br + 2 e⁻", "ωB97M-V": 10.47, "PBE0-D3(BJ)": 10.64, "r²SCAN-D4": 10.73, "B2GP-PLYP-D3(BJ)": 10.51, "CCSD(T)": 10.47}, {"member": "e⁻ + SnBrI → SnI⁺ + Br + 2 e⁻", "ωB97M-V": 10.21, "PBE0-D3(BJ)": 10.32, "r²SCAN-D4": 10.41, "B2GP-PLYP-D3(BJ)": 10.24, "CCSD(T)": 10.21}], "agreement": {"margin": 0.05, "all methods": {"on_each_member's_sign": {"agree": 9, "disagree": 0}, "on_each_pair's_order": {"agree": 32, "disagree": 1, "too_close_to_tell": 3}}, "PBE0-D3(BJ) against ωB97M-V": {"on_each_member's_sign": {"agree": 9, "disagree": 0}, "on_each_pair's_order": {"agree": 35, "disagree": 0, "too_close_to_tell": 1}, "mean_difference": 0.172, "mean_absolute_difference_as_percent_of_the_mean_size": 1.6, "mean_absolute_difference_in_changes_between_members_as_percent_of_their_mean_size": 10.1}, "r²SCAN-D4 against ωB97M-V": {"on_each_member's_sign": {"agree": 9, "disagree": 0}, "on_each_pair's_order": {"agree": 33, "disagree": 0, "too_close_to_tell": 3}, "mean_difference": 0.26, "mean_absolute_difference_as_percent_of_the_mean_size": 2.4, "mean_absolute_difference_in_changes_between_members_as_percent_of_their_mean_size": 6.9}, "B2GP-PLYP-D3(BJ) against ωB97M-V": {"on_each_member's_sign": {"agree": 9, "disagree": 0}, "on_each_pair's_order": {"agree": 34, "disagree": 0, "too_close_to_tell": 2}, "mean_difference": 0.0111, "mean_absolute_difference_as_percent_of_the_mean_size": 0.3, "mean_absolute_difference_in_changes_between_members_as_percent_of_their_mean_size": 6.4}, "CCSD(T) against ωB97M-V": {"on_each_member's_sign": {"agree": 9, "disagree": 0}, "on_each_pair's_order": {"agree": 32, "disagree": 1, "too_close_to_tell": 3}, "mean_difference": 0.00333, "mean_absolute_difference_as_percent_of_the_mean_size": 0.5, "mean_absolute_difference_in_changes_between_members_as_percent_of_their_mean_size": 11.8}}}, {"quantity": "the threshold at 0 K of dissociative attachment, with the electron on what remains, in eV", "methods_and_checks": ["A threshold is the least energy that an electron has to bring for the parts at rest, with no barrier or resonance calculated, and a negative one means that the step gives out energy. Single points in PySCF, in a triple-zeta basis with diffuse functions (quadruple zeta for CCSD(T)), on ωB97X-D3(BJ) structures, with a shared spin–orbit shift and, unless the value is vertical, zero-point energy. A member may never have been made. Each ion has the lowest form that any start reached. Other isomers weren't searched for, and may lie lower. Thresholds of attachment aren't checked against measurements."], "members": [{"member": "e⁻ + ZnBrI → ZnI⁻ + Br", "ωB97M-V": 1.4, "PBE0-D3(BJ)": 1.52, "r²SCAN-D4": 1.58, "B2GP-PLYP-D3(BJ)": 1.46, "CCSD(T)": 1.54}, {"member": "e⁻ + BBrI → BI⁻ + Br", "ωB97M-V": 2.26, "PBE0-D3(BJ)": 2.51, "r²SCAN-D4": 2.57, "B2GP-PLYP-D3(BJ)": 2.44, "CCSD(T)": 2.23}, {"member": "e⁻ + AlBrI → AlI⁻ + Br", "ωB97M-V": 1.86, "PBE0-D3(BJ)": 1.96, "r²SCAN-D4": 2.12, "B2GP-PLYP-D3(BJ)": 2.0, "CCSD(T)": 1.87}, {"member": "e⁻ + GaBrI → GaI⁻ + Br", "ωB97M-V": 1.06, "PBE0-D3(BJ)": 1.22, "r²SCAN-D4": 1.3, "B2GP-PLYP-D3(BJ)": 1.22, "CCSD(T)": 1.09}, {"member": "e⁻ + InBrI → InI⁻ + Br", "ωB97M-V": 0.81, "PBE0-D3(BJ)": 0.92, "r²SCAN-D4": 0.99, "B2GP-PLYP-D3(BJ)": 0.87, "CCSD(T)": 0.79}, {"member": "e⁻ + CBrI → CI⁻ + Br", "ωB97M-V": 0.92, "PBE0-D3(BJ)": 0.98, "r²SCAN-D4": 0.93, "B2GP-PLYP-D3(BJ)": 0.96, "CCSD(T)": 0.97}, {"member": "e⁻ + SiBrI → SiI⁻ + Br", "ωB97M-V": 2.2, "PBE0-D3(BJ)": 2.04, "r²SCAN-D4": 2.01, "B2GP-PLYP-D3(BJ)": 2.13, "CCSD(T)": 2.02}, {"member": "e⁻ + GeBrI → GeI⁻ + Br", "ωB97M-V": 1.81, "PBE0-D3(BJ)": 1.87, "r²SCAN-D4": 1.85, "B2GP-PLYP-D3(BJ)": 1.92, "CCSD(T)": 1.76}, {"member": "e⁻ + SnBrI → SnI⁻ + Br", "ωB97M-V": 1.7, "PBE0-D3(BJ)": 1.78, "r²SCAN-D4": 1.77, "B2GP-PLYP-D3(BJ)": 1.86, "CCSD(T)": 1.7}], "agreement": {"margin": 0.05, "all methods": {"on_each_member's_sign": {"agree": 9, "disagree": 0}, "on_each_pair's_order": {"agree": 33, "disagree": 2, "too_close_to_tell": 1}}, "PBE0-D3(BJ) against ωB97M-V": {"on_each_member's_sign": {"agree": 9, "disagree": 0}, "on_each_pair's_order": {"agree": 35, "disagree": 0, "too_close_to_tell": 1}, "mean_difference": 0.0867, "mean_absolute_difference_as_percent_of_the_mean_size": 7.8, "mean_absolute_difference_in_changes_between_members_as_percent_of_their_mean_size": 17.9}, "r²SCAN-D4 against ωB97M-V": {"on_each_member's_sign": {"agree": 9, "disagree": 0}, "on_each_pair's_order": {"agree": 33, "disagree": 2, "too_close_to_tell": 1}, "mean_difference": 0.122, "mean_absolute_difference_as_percent_of_the_mean_size": 10.6, "mean_absolute_difference_in_changes_between_members_as_percent_of_their_mean_size": 28.0}, "B2GP-PLYP-D3(BJ) against ωB97M-V": {"on_each_member's_sign": {"agree": 9, "disagree": 0}, "on_each_pair's_order": {"agree": 35, "disagree": 0, "too_close_to_tell": 1}, "mean_difference": 0.0933, "mean_absolute_difference_as_percent_of_the_mean_size": 7.0, "mean_absolute_difference_in_changes_between_members_as_percent_of_their_mean_size": 14.1}, "CCSD(T) against ωB97M-V": {"on_each_member's_sign": {"agree": 9, "disagree": 0}, "on_each_pair's_order": {"agree": 35, "disagree": 0, "too_close_to_tell": 1}, "mean_difference": -0.00556, "mean_absolute_difference_as_percent_of_the_mean_size": 3.6, "mean_absolute_difference_in_changes_between_members_as_percent_of_their_mean_size": 14.8}}}]}